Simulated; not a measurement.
{"formula": "Sr2CuIn", "space_group": "Amm2", "property": "relaxed structure and formation energy", "method": {"name": "r²SCAN", "program": "dft", "known_error": "On alloys and other crystals with few anions or none in our tests, it missed measured formation enthalpies by 0.05 eV per atom and volumes by 1.5% on average. Its competing phases and elements may have used any of our builds. Put on one zero, their energies agreed within 0.13 meV per atom in nine of ten, but about one magnetic run in fifty ended in another state."}, "notes": ["A learned potential took the relaxation's first steps, and DFT finished it. No distortion of lower symmetry was looked for, except any that an order of spins or orbitals brings, so the crystal may be unstable against one.", "The hull is built from a list of measured and predicted phases of these elements, in the same method. Most of those were relaxed by a learned potential and then loosely by DFT, which in a few left the potential's cell as it was.", "In our tests the cohesive energies of 22 transition metals missed by 0.4 eV per atom on average, and a compound carries its elements' errors in proportion.", "The states at the Fermi level are averaged over about 0.1 eV.", "A label such as Sr1 counts that element's sites, in the structure's order.", "The formation energy is relative to fcc Sr (ferromagnetic in r²SCAN, unlike the real metal; the moments lower that metal by about 8 meV per Sr atom), fcc Cu and tetragonal In.", "Our list of phases has no other structure of this formula, so none was compared."], "values": {"formation_energy_eV_per_atom": -0.238, "energy_above_hull_meV_per_atom": 91, "cohesive_energy_eV_per_atom": 2.71, "band_gap_eV": 0.0, "states_at_fermi_level_per_eV_per_atom": 0.78, "unenhanced_sommerfeld_coefficient_mJ_per_K2_per_mol_of_atoms": 1.83, "density_g_per_cm3": 4.48, "volume_Å3_per_atom": 32.78, "magnetic_order": "none", "list_of_orders": [{"order": "parallel spins", "energy_meV_per_magnetic_atom": -2.9}, {"order": "no moments", "energy_meV_per_magnetic_atom": 0}], "dimensions_of_bonding": 3, "is_polar": true, "nearest_neighbours_Å": {"Cu–In": 2.61, "Sr–In": 3.35, "Sr–Cu": 3.38}, "neighbours": {"Sr1": "3 Cu (2 at 3.38 and 1 at 3.41 Å), 4 In at 3.56 Å and 6 Sr (2 at 4.02 and 4 at 4.16 Å)", "Sr2": "3 In (2 at 3.35 and 1 at 3.45 Å), 4 Cu at 3.55 Å and 6 Sr (2 at 4.02 and 4 at 4.16 Å)", "Cu": "2 In at 2.61 Å (124° apart) and 7 Sr (2 at 3.38, 1 at 3.41 and 4 at 3.55 Å)", "In": "2 Cu at 2.61 Å (124° apart) and 7 Sr (2 at 3.35, 1 at 3.45 and 4 at 3.56 Å)"}, "lowest_mixture_of_other_formulas": [{"formula": "Sr3In2", "space_group": "C2/c", "share_of_atoms": 0.525, "formation_energy_eV_per_atom": -0.484, "structure_is_by_analogy": true}, {"formula": "SrCu3", "space_group": "R-3m", "share_of_atoms": 0.333, "formation_energy_eV_per_atom": -0.062, "structure_is_from": "OQMD"}, {"formula": "Sr28In11", "space_group": "Imm2", "share_of_atoms": 0.141, "formation_energy_eV_per_atom": -0.388, "structure_is_from": "the Materials Project"}], "energy_above_that_mixture_meV_per_atom": 91}, "structure": {"cell": {"a": 4.616, "b": 4.99, "c": 11.385}, "sites": [["Sr", "2a", 0, 0, 0], ["Sr", "2b", 0.5, 0, 0.2894], ["Cu", "2a", 0, 0, 0.7005], ["In", "2b", 0.5, 0, 0.5925]], "relaxed_in": "r²SCAN", "before_relaxation": {"source": "a calculated one from the Alexandria database", "space_group": "Amm2", "cell": {"a": 4.674, "b": 4.827, "c": 11.786}, "sites": [["Sr", "2a", 0, 0, 0], ["Sr", "2b", 0.5, 0, 0.2881], ["Cu", "2a", 0, 0, 0.7008], ["In", "2b", 0.5, 0, 0.5868]]}}, "notes_on_the_results": {"notes": ["This is the lowest state found from seven collinear starts. The list's distances and energies, per Sr, are from rougher runs with fewer k-points, on the structure to which parallel spins first relaxed. The differences below zero are too small for those runs to tell, and the lowest had no final run."]}, "run_times": {"relaxation_and_ground_state": ["The learned potential PET-MAD, first guess at the structure, which DFT may not use (4 atoms): 16 s on 4 vCPUs (AMD EPYC).", "r²SCAN single point, 8 runs: from 6 s (4 atoms, 256 k-points, light settings) to 2.4 min (8 atoms, 128 k-points, spin-polarised, light settings) on 4 vCPUs (AMD EPYC), summing to 4.9 min.", "r²SCAN single point (8 atoms, 128 k-points, spin-polarised, light settings): 25 s on 16 vCPUs (AMD EPYC).", "r²SCAN relaxation, 4 runs (4 atoms): from 35 s (288 k-points, spin-polarised, 7 steps) to 1.8 min (1,600 k-points, spin-polarised, 9 steps) on 16 vCPUs (AMD EPYC), summing to 3.5 min.", "r²SCAN single point with band energies (4 atoms, 320 k-points, bands at 284 k-points): 31 s on 4 vCPUs (AMD EPYC).", "Together these used 86 vCPU-minutes."]}}